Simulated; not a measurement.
{"material": "RuAl(110) on LiYF₄(112) (scheelite structure)", "family": "metal films on oxides and halides", "design": {"metal": "RuAl(110)", "substrate": "LiYF4(112)"}, "interface": "RuAl(110) on LiYF₄(112) (scheelite structure)", "metal_structure": "caesium chloride", "model": "A clean film on a clean face, at 0 K. It is strained to a common cell with at least six of its atoms to a layer, and never to a smaller one or a multiple of that, even where the two lattices match, so it usually meets the face at many different sites. The work of adhesion is the work to part them, or twice the metal's surface energy if that is less. The contact angle follows from it by the Young–Dupré equation.", "method": "r²SCAN+rVV10 with PAW at 450 eV, in the DFT code. The learned potential PET-MAD searched for the face's reconstruction and the film's placing, and DFT relaxed the lowest that it found, with the ceramic's lower half held and the film's outer layers rigid. There is no dipole correction. Each material's crystal and surface energy, and an insulator's band edges, were calculated once beforehand, and aren't among this design's timed runs.", "check_against_measurements": {"summary": "The work of adhesion was compared with published wetting, mostly read at second hand (Harding 1970, Ogino 1973, Li 1992, Gladkikh 2015, and others). Nearly all is of liquid drops, whose works were divided by 0.78, the median ratio of the liquids' measured tensions to the calculated surface energies. On 46 pairs, changes were 0.73 J/m² off, against 0.84 for predicting none, but changes of substrate alone were no better than predicting none, and Fe, Co and Ni on silica came out about 1 J/m² too low. So the least change is supported only for a change of metal. A single contact angle, fitted to all pairs, does better, at 0.60. Pairs that reacted in the laboratory were left out, though some are allowed here, such as Ti on MgO. The angle was not scored, and the height and the barrier are unchecked. Three pairs that were found later, on Y₂O₃ and BaTiO₃, were missed by 0.4 to 0.6 J/m², and leave those figures nearly as they are. Only 16 of the listed crystals were compared, so the rest are unchecked, as are films of Sb, Bi and compounds.", "properties": {"work of adhesion": {"bar": "missed, with an error in a change of 0.73 J/m² where at most 0.45 was allowed, and 73% of signs right where 80% were needed", "least_change_taken_as_resolved": "0.8 J/m²"}}, "failed": {"a work of adhesion's change between two substrates": "an error in a change of 0.68 J/m², against a bar of 0.45 and 0.60 for predicting no change"}}, "known_limit": "The work to part is the strained film's, while the metal's surface energy is the unstrained one. The contact angle, the cap on the work of adhesion and any interface energy therefore mix the two, and may be biased where the strain changes the film's area by over 5%, as it does in this cell. The size of that bias wasn't calculated.", "warnings": ["The film is perfectly ordered, and none of its elements is let gather at a face. Its contact angle is only formal."], "work_of_adhesion_J_per_m2": 0.51, "work_to_part_J_per_m2": 0.51, "work_to_part_before_sides_relax_J_per_m2": 0.8, "work_to_part_by_PET_MAD_J_per_m2": 0.43, "given_back_as_sides_relax_J_per_m2": {"film": 0.1, "ceramic": 0.19}, "contact_angle_degrees": 144, "metal_surface_energy_J_per_m2": 2.7, "ceramic_surface_energy_mean_of_both_faces_J_per_m2": 0.75, "first_layer_above_highest_ceramic_atom_angstrom": 2.05, "first_layer_to_nearest_ceramic_atom": {"Al–F": {"least_angstrom": 1.96, "mean_angstrom": 2.71, "film_atoms": 8, "film_atoms_near_the_least": 3, "near_means_within_angstrom": 0.35}, "Al–Li": {"least_angstrom": 3.32, "mean_angstrom": 3.77, "film_atoms": 8, "film_atoms_near_the_least": 5, "near_means_within_angstrom": 0.35}, "Al–Y": {"least_angstrom": 3.39, "mean_angstrom": 3.79, "film_atoms": 8, "film_atoms_near_the_least": 5, "near_means_within_angstrom": 0.35}, "Ru–F": {"least_angstrom": 2.3, "mean_angstrom": 2.8, "film_atoms": 8, "film_atoms_near_the_least": 3, "near_means_within_angstrom": 0.35}, "Ru–Li": {"least_angstrom": 3.29, "mean_angstrom": 3.8, "film_atoms": 8, "film_atoms_near_the_least": 5, "near_means_within_angstrom": 0.35}, "Ru–Y": {"least_angstrom": 3.23, "mean_angstrom": 3.8, "film_atoms": 8, "film_atoms_near_the_least": 2, "near_means_within_angstrom": 0.35}}, "in_the_top_angstrom_of_a_cell_of_the_bare_face": "4 F", "area_angstrom2": 93.8, "film_principal_strains": [0.0038, -0.0676], "angle_as_laid_between_film_shortest_in_plane_bond_and_face_shortest_repeat_degrees": 20.5, "k_mesh": [3, 3, 1], "electron_barrier_with_HSE06_edges_eV": 3.83, "ceramic_HSE06_gap_on_its_mesh_eV": 10.41, "barrier_range_over_the_middle_atoms_eV": 0.64, "barrier_definition": "The bulk's HSE06 conduction edge, lined up on the electrostatic potential at the slab's middle atoms, less the slab's r²SCAN+rVV10 Fermi level. The range is the span of those atoms' line-ups. That span is between single sites of a thin, relaxed slab, and isn't the mean's error. In 173 test designs the innermost atoms alone moved the mean by at most about 0.25 eV.", "bulk_HSE06_and_r2SCAN_edges_seconds_on_16_CPUs": 134, "crystals": ["LiYF₄ is indexed in I41/a, with a = 5.135 Å, c = 10.692 Å, as DFT relaxed it. It started from the Crystallography Open Database's entry 2001129, which PET-MAD relaxed first.", "RuAl is indexed in Pm-3m, with a = 2.977 Å, as DFT relaxed it. It started from the Crystallography Open Database's entry 1527371, which PET-MAD relaxed first."], "structure_relaxed_by_PET_MAD": {"cell_angstrom": [[-7.261, 6.462, 0.0], [-7.261, -6.462, 0.0], [0.0, 0.0, 27.798]], "elements": ["F", "F", "F", "F", "F", "F", "F", "F", "Li", "Li", "Li", "Li", "Y", "Y", "Y", "Y", "F", "F", "F", "F", "F", "F", "F", "F", "F", "F", "F", "F", "F", "F", "F", "F", "Li", "Li", "Li", "Li", "Y", "Y", "Y", "Y", "F", "F", "F", "F", "F", "F", "F", "F", "F", "F", "F", "F", "F", "F", "F", "F", "Li", "Li", "Li", "Li", "Y", "Y", "Y", "Y", "F", "F", "F", "F", "F", "F", "F", "F", "Al", "Al", "Al", "Al", "Al", "Al", "Al", "Al", "Ru", "Ru", "Ru", "Ru", "Ru", "Ru", "Ru", "Ru", "Al", "Al", "Al", "Al", "Al", "Al", "Al", "Al", "Ru", "Ru", "Ru", "Ru", "Ru", "Ru", "Ru", "Ru", "Al", "Al", "Al", "Al", "Al", "Al", "Al", "Al", "Ru", "Ru", "Ru", "Ru", "Ru", "Ru", "Ru", "Ru", "Al", "Al", "Al", "Al", "Al", "Al", "Al", "Al", "Ru", "Ru", "Ru", "Ru", "Ru", "Ru", "Ru", "Ru"], "positions_angstrom": [[-1.198, 0.809, 5.5], [-8.459, 0.809, 5.5], [-5.635, 1.029, 5.938], [-12.896, 1.029, 5.938], [-10.982, -1.295, 5.834], [-3.721, -1.295, 5.834], [-7.106, 4.51, 6.214], [-7.106, -1.952, 6.214], [-12.624, -0.77, 6.499], [-5.363, -0.77, 6.499], [-3.734, 2.269, 6.659], [-10.995, 2.269, 6.659], [-9.093, -0.933, 6.69], [-1.832, -0.933, 6.69], [-7.234, -4.217, 6.705], [-7.234, 2.245, 6.705], [-9.295, -3.234, 6.669], [-9.295, 3.228, 6.669], [-5.236, 2.961, 7.533], [-5.236, -3.502, 7.533], [-3.098, 0.779, 7.56], [-10.359, 0.779, 7.56], [-7.612, -6.054, 7.892], [-7.612, 0.409, 7.892], [-12.287, -1.01, 8.483], [-5.026, -1.01, 8.483], [-9.491, -1.293, 8.842], [-2.23, -1.293, 8.842], [-7.491, -3.393, 8.804], [-7.491, 3.07, 8.804], [-3.422, 2.619, 9.544], [-10.683, 2.619, 9.544], [-9.077, -2.888, 9.684], [-9.077, 3.574, 9.684], [-7.261, -6.119, 9.683], [-7.261, 0.343, 9.683], [-5.446, 3.574, 9.684], [-5.446, -2.888, 9.684], [-3.631, 0.343, 9.683], [-10.892, 0.343, 9.683], [-5.653, 1.296, 9.88], [-12.915, 1.306, 9.842], [-1.605, 0.8, 10.632], [-8.865, 0.786, 10.614], [-6.833, 5.197, 10.561], [-6.887, -1.283, 10.511], [-11.302, -1.524, 10.888], [-4.103, -1.495, 10.927], [-8.738, -3.058, 11.585], [-8.675, 3.397, 11.51], [-5.879, 3.139, 11.86], [-5.958, -3.32, 11.838], [-3.846, 1.028, 11.962], [-11.137, 1.009, 11.901], [-7.022, 0.593, 12.646], [-7.018, -5.842, 12.709], [-5.432, 1.585, 12.75], [-12.656, 1.636, 12.792], [-10.881, -1.744, 12.706], [-3.611, -1.753, 12.738], [-9.095, -4.954, 12.796], [-9.136, 1.56, 12.711], [-7.263, -1.63, 12.634], [-7.185, 4.799, 12.7], [-9.289, -0.72, 12.992], [-1.988, -0.757, 12.917], [-12.462, -1.345, 13.554], [-5.294, -1.555, 13.708], [-3.259, 3.07, 13.647], [-10.589, 3.025, 13.5], [-7.713, -3.386, 13.887], [-7.746, 2.963, 13.79], [-14.332, -0.288, 15.964], [-17.923, 3.005, 15.599], [-18.816, 7.036, 15.954], [-15.188, 3.795, 15.888], [-16.072, 7.82, 16.045], [-12.46, 4.537, 15.683], [-20.608, 2.248, 15.978], [-17.028, -1.068, 15.915], [-22.47, 3.81, 15.882], [-18.86, 0.569, 15.928], [-19.707, 4.654, 15.818], [-16.148, 1.336, 16.0], [-16.95, 5.456, 15.898], [-13.448, 2.092, 15.945], [-14.211, 6.24, 15.946], [-10.644, 2.924, 15.765], [-21.076, 4.204, 18.0], [-17.48, 0.938, 18.081], [-18.37, 5.015, 17.997], [-14.745, 1.772, 18.092], [-15.642, 5.808, 18.05], [-12.011, 2.576, 17.988], [-20.172, 0.168, 18.086], [-23.83, 3.38, 17.997], [-15.664, -0.685, 18.074], [-19.239, 2.61, 18.031], [-20.191, 6.618, 18.07], [-16.569, 3.388, 18.005], [-17.461, 7.434, 18.085], [-13.822, 4.198, 18.02], [-21.981, 1.786, 18.092], [-18.4, -1.488, 18.015], [-14.286, -0.252, 20.193], [-17.916, 2.979, 20.193], [-18.824, 7.018, 20.193], [-15.193, 3.787, 20.193], [-16.101, 7.826, 20.193], [-12.47, 4.595, 20.193], [-20.639, 2.172, 20.193], [-17.008, -1.06, 20.193], [-22.455, 3.787, 20.193], [-18.824, 0.556, 20.193], [-19.732, 4.595, 20.193], [-16.101, 1.364, 20.193], [-17.009, 5.403, 20.193], [-13.378, 2.172, 20.193], [-14.286, 6.21, 20.193], [-10.655, 2.979, 20.193], [-21.093, 4.191, 22.298], [-17.462, 0.96, 22.298], [-18.37, 4.999, 22.298], [-14.739, 1.768, 22.298], [-15.647, 5.807, 22.298], [-12.016, 2.575, 22.298], [-20.185, 0.152, 22.298], [-23.816, 3.383, 22.298], [-15.647, -0.656, 22.298], [-19.278, 2.575, 22.298], [-20.185, 6.614, 22.298], [-16.555, 3.383, 22.298], [-17.462, 7.422, 22.298], [-13.832, 4.191, 22.298], [-22.001, 1.768, 22.298], [-18.37, -1.464, 22.298]]}, "structure_relaxed_by_DFT": {"cell_angstrom": [[-7.261, 6.462, 0.0], [-7.261, -6.462, 0.0], [0.0, 0.0, 27.798]], "elements": ["F", "F", "F", "F", "F", "F", "F", "F", "Li", "Li", "Li", "Li", "Y", "Y", "Y", "Y", "F", "F", "F", "F", "F", "F", "F", "F", "F", "F", "F", "F", "F", "F", "F", "F", "Li", "Li", "Li", "Li", "Y", "Y", "Y", "Y", "F", "F", "F", "F", "F", "F", "F", "F", "F", "F", "F", "F", "F", "F", "F", "F", "Li", "Li", "Li", "Li", "Y", "Y", "Y", "Y", "F", "F", "F", "F", "F", "F", "F", "F", "Al", "Al", "Al", "Al", "Al", "Al", "Al", "Al", "Ru", "Ru", "Ru", "Ru", "Ru", "Ru", "Ru", "Ru", "Al", "Al", "Al", "Al", "Al", "Al", "Al", "Al", "Ru", "Ru", "Ru", "Ru", "Ru", "Ru", "Ru", "Ru", "Al", "Al", "Al", "Al", "Al", "Al", "Al", "Al", "Ru", "Ru", "Ru", "Ru", "Ru", "Ru", "Ru", "Ru", "Al", "Al", "Al", "Al", "Al", "Al", "Al", "Al", "Ru", "Ru", "Ru", "Ru", "Ru", "Ru", "Ru", "Ru"], "positions_angstrom": [[-1.198, 0.809, 5.5], [-8.459, 0.809, 5.5], [-5.635, 1.029, 5.938], [-12.896, 1.029, 5.938], [-10.982, -1.295, 5.834], [-3.721, -1.295, 5.834], [-7.106, 4.51, 6.214], [-7.106, -1.952, 6.214], [-12.624, -0.77, 6.499], [-5.363, -0.77, 6.499], [-3.734, 2.269, 6.659], [-10.995, 2.269, 6.659], [-9.093, -0.933, 6.69], [-1.832, -0.933, 6.69], [-7.234, -4.217, 6.705], [-7.234, 2.245, 6.705], [-9.295, -3.234, 6.669], [-9.295, 3.228, 6.669], [-5.236, 2.961, 7.533], [-5.236, -3.502, 7.533], [-3.098, 0.779, 7.56], [-10.359, 0.779, 7.56], [-7.612, -6.054, 7.892], [-7.612, 0.409, 7.892], [-12.287, -1.01, 8.483], [-5.026, -1.01, 8.483], [-9.491, -1.293, 8.842], [-2.23, -1.293, 8.842], [-7.491, -3.393, 8.804], [-7.491, 3.07, 8.804], [-3.422, 2.619, 9.544], [-10.683, 2.619, 9.544], [-9.077, -2.888, 9.684], [-9.077, 3.574, 9.684], [-7.261, -6.119, 9.683], [-7.261, 0.343, 9.683], [-5.446, 3.574, 9.684], [-5.446, -2.888, 9.684], [-3.631, 0.343, 9.683], [-10.892, 0.343, 9.683], [-5.65, 1.3, 9.817], [-12.912, 1.306, 9.795], [-1.61, 0.805, 10.591], [-8.867, 0.814, 10.558], [-6.83, 5.195, 10.529], [-6.881, -1.284, 10.485], [-11.305, -1.522, 10.869], [-4.098, -1.498, 10.908], [-8.712, -3.071, 11.546], [-8.653, 3.39, 11.473], [-5.877, 3.134, 11.833], [-5.948, -3.33, 11.8], [-3.848, 1.036, 11.917], [-11.133, 1.019, 11.867], [-6.997, 0.602, 12.564], [-7.019, -5.836, 12.648], [-5.405, 1.607, 12.799], [-12.651, 1.641, 12.8], [-10.882, -1.715, 12.7], [-3.598, -1.762, 12.724], [-9.093, -4.948, 12.786], [-9.111, 1.558, 12.685], [-7.249, -1.628, 12.621], [-7.189, 4.806, 12.676], [-9.275, -0.709, 12.843], [-1.982, -0.758, 12.839], [-12.48, -1.319, 13.502], [-5.264, -1.598, 13.659], [-3.278, 3.09, 13.594], [-10.553, 3.015, 13.458], [-7.704, -3.39, 13.841], [-7.742, 2.978, 13.76], [-14.339, -0.287, 15.973], [-17.919, 3.008, 15.55], [-18.824, 7.034, 15.958], [-15.188, 3.799, 15.87], [-16.065, 7.817, 16.052], [-12.466, 4.539, 15.65], [-20.605, 2.25, 15.983], [-17.046, -1.083, 15.939], [-22.47, 3.811, 15.889], [-18.855, 0.577, 15.94], [-19.699, 4.652, 15.833], [-16.169, 1.327, 16.003], [-16.954, 5.452, 15.925], [-13.46, 2.087, 15.962], [-14.209, 6.237, 15.956], [-10.651, 2.914, 15.77], [-21.073, 4.204, 18.023], [-17.482, 0.929, 18.113], [-18.37, 5.016, 18.034], [-14.751, 1.768, 18.12], [-15.641, 5.813, 18.082], [-12.018, 2.571, 18.014], [-20.177, 0.173, 18.11], [-23.84, 3.379, 18.015], [-15.667, -0.691, 18.081], [-19.233, 2.61, 18.04], [-20.196, 6.618, 18.08], [-16.57, 3.383, 17.991], [-17.465, 7.432, 18.092], [-13.826, 4.198, 18.019], [-21.981, 1.797, 18.098], [-18.413, -1.492, 18.025], [-14.288, -0.25, 20.199], [-17.919, 2.981, 20.199], [-18.826, 7.02, 20.199], [-15.196, 3.789, 20.199], [-16.103, 7.828, 20.199], [-12.473, 4.597, 20.199], [-20.642, 2.173, 20.199], [-17.011, -1.058, 20.199], [-22.457, 3.789, 20.199], [-18.826, 0.558, 20.199], [-19.734, 4.597, 20.199], [-16.103, 1.366, 20.199], [-17.011, 5.404, 20.199], [-13.38, 2.173, 20.199], [-14.288, 6.212, 20.199], [-10.657, 2.981, 20.199], [-21.095, 4.193, 22.304], [-17.465, 0.962, 22.304], [-18.372, 5.0, 22.304], [-14.742, 1.769, 22.304], [-15.649, 5.808, 22.304], [-12.019, 2.577, 22.304], [-20.188, 0.154, 22.304], [-23.818, 3.385, 22.304], [-15.65, -0.654, 22.304], [-19.28, 2.577, 22.304], [-20.188, 6.616, 22.304], [-16.557, 3.385, 22.304], [-17.465, 7.424, 22.304], [-13.834, 4.193, 22.304], [-22.003, 1.769, 22.304], [-18.372, -1.462, 22.304]]}, "run_times": ["search of a film's placings with PET-MAD (136 atoms): 87 s on 16 vCPUs (Intel Xeon).", "r²SCAN+rVV10 relaxation of a slab, 5 runs (64 to 136 atoms): 44 to 479 s each on 16 vCPUs (AMD EPYC, Intel Xeon).", "r²SCAN+rVV10 levels of a slab (136 atoms): 69 s on 16 vCPUs (AMD EPYC)."]}